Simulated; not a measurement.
{"formula": "Al2SbAs", "space_group": "I-42d", "property": "point defect", "of": {"defect": "Mg on Al's site"}, "method": {"name": "HSE06 supercell at one k-point, with the atoms held where r²SCAN+rVV10 left them after a search in PBEsol, and corrected for its size", "program": "VASP 6.6.1, with our DFT code for the band gap and the permittivities, and pydefect 0.10.1 for the correction", "known_error": "Only two deep acceptors' levels were checked, which were 0.06 and 0.13 eV deeper than measured."}, "notes": ["Charges from +1 to −1 were calculated, in a supercell of 48 atoms whose images lie 11.1 Å apart. There, at one mean-value k-point, away from Γ, VASP relaxed six defect structures with PBEsol, and then, with r²SCAN+rVV10, the best at each charge that the defect held. A relaxation stops, often at its first step in the second functional, once it is predicted to gain under 4 meV more in the first or 8 meV in the second, and that gain is counted. One that runs out of steps may have up to 50 meV left. The size correction (after Kumagai and Oba) uses a static permittivity of 11.0 to 11.1 by axis.", "Only the nearest neighbours are listed, so longer bonds may be left out.", "A shallow level's depth isn't the hybrid's own, since the model takes its mass and permittivity from the study in r²SCAN.", "The remaining notes are on the crystal's structure and ground state.", "The gap in r²SCAN+rVV10 is typically 20 to 30% too narrow, by our tests.", "With spin–orbit coupling a gap in r²SCAN+rVV10 is usually too narrow, so it needn't be nearer the real one than the gap without."], "caution": "Some of these results are doubtful; see the notes after them.", "structure": {"cell": {"a": 5.914, "c": 11.784}, "sites": [["Al", "8d", 0.2763, 0.25, 0.125], ["Sb", "4a", 0, 0, 0], ["As", "4b", 0, 0, 0.5]], "relaxed_in": "r²SCAN+rVV10", "starting_structure": "a calculated one from the Alexandria database"}, "values": {"host_band_gap_eV": 1.83, "stable_charges": [0, -1], "transition_levels": [{"charges": "0/-1", "above_valence_band_eV": 0.04, "below_conduction_band_eV": 1.79, "kind": "shallow acceptor"}]}, "ground_state": {"method": "r²SCAN+rVV10", "program": "our DFT code", "energy_above_hull_meV_per_atom": 18, "magnetic_order": "none"}, "notes_on_the_results": {"notes": ["VASP then ran HSE06 on two of the defect's structures and on the perfect cell, with the atoms held. Those are the states that were stable in r²SCAN or might become so, and the hybrid hasn't tested any other charge. The valence-band top is the perfect cell's highest level, moved by r²SCAN's step from its k-point to the true top, and the gap of 1.8 eV is HSE06's by our DFT code. These values leave out spin–orbit coupling, which narrows the ground state's gap by 0.14 eV.", "As the Fermi level rises through the gap, the defect's charge goes from 0 to −1. (0/−1) is shallow: no deeper state of its hole was found, and a hydrogen-like model with a calculated band mass of 0.38 free-electron masses binds it by roughly 0.042 eV. No positive state was found to be stable in the gap.", "Counting from the valence-band top, the study from r²SCAN+rVV10's energies, in the same gap, has (0/−1) shallow, about 0.042 eV from the valence-band top by a hydrogen-like model.", "At a charge of −1, it has 2 As at 2.55 Å and 2 Sb at 2.74 Å, where Al had 2 As at 2.47 Å and 2 Sb at 2.65 Å.", "In HSE06 some of the charge is in a band at a charge of 0, so that state is left out.", "These further numbers aren't settled. A state at a charge of 0 isn't counted, since some of the charge is in a band. If it is counted, then by HSE06's own states, at 0 and −1, (0/−1) lies 0.21 eV above the valence-band top. The energy of so spread a hole depends on the cell. At its one k-point, the perfect crystal's highest filled level lies 0.17 eV below the valence-band top, and the hole gains up to 0.11 eV by exchange with itself."]}, "run_times": {"this_property": ["Our DFT code, r²SCAN single point, 2 runs (8 atoms): 6 s (75 k-points) and 6 s (200 k-points) on 4 vCPUs.", "Our DFT code, r²SCAN single point with band energies, 3 runs (8 atoms): from 7 s (75 k-points, bands at 49 k-points) to 8 s (5×5×5 k-mesh, bands at 4 k-points) on 4 vCPUs, summing to 22 s.", "Our DFT code, HSE06 single point with band energies (8 atoms, 75 k-points, bands at 2 k-points): 37 s on 16 vCPUs (AMD EPYC).", "Our DFT code, r²SCAN DFPT Γ-point phonons, permittivity and Born charges with their ground state (8 atoms, 75 k-points, 7×7×7 k-mesh for the density and further k-points of its own for the field's response): 34 s on 16 vCPUs (AMD EPYC).", "pydefect, finite-size charge corrections, 6 runs: 2 to 3 s each on 4 vCPUs (AMD EPYC), summing to 13 s.", "Its runs, timed or not, include those on the perfect crystal, and the semilocal search for the defect's structures."]}}